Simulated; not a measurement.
{"formula": "Bi2NiRhO6", "space_group": "P2_1/c", "property": "electric field gradients and quadrupole couplings", "method": {"name": "r²SCAN+U (U = 2.4 eV on Ni)", "program": "our DFT code", "known_error": "In our tests on 74 crystals, none a known magnet or with a U, 83 quadrupole couplings lay typically 10% from the measured ones, but small ones can be far off, and in four salts with nearly degenerate d orbitals Fe's Mössbauer splittings were mostly 1.6 to 3 times too large."}, "notes": ["The gradients are for atoms at rest. Vzz is the tensor's principal value of largest size. A coupling is the size of eQVzz/h, for the isotope's tabulated quadrupole moment Q (Stone, IAEA, INDC(NDS)-0833, 2021, and for Bi arXiv:2503.19488). A site's number counts its element's sites in the structure's order. The gradients are calculated with harder PAW data than usual, which can change the gradients at elements other than Bi by about a tenth.", "Spin–orbit coupling is left out, which can move the gradients at and beside Bi. In our tests it moved some heavy elements' by next to nothing, and Bi's in Bi₂Se₃ by over half.", "The gradient at Ni is less sure than the known error says. In our repeats of gradients over 0.3 × 10²¹ V/m² that passed our other checks, our DFT code's and VASP's sizes differed by over a quarter at 17 of 48 sites of Ni and 12 of 44 of Ir, against 4% of all others.", "The gradients are those of the magnetic state, whose order, uneven filling of the orbitals or slight distortion can give a site a gradient or an asymmetry that the structure's symmetry forbids. Where it makes a site's atoms differ, the largest is given. An NQR line leaves out the hyperfine field of that order, which would split it.", "The remaining notes are on the crystal's structure and ground state.", "r²SCAN+U can choose the wrong magnetic order, or give one to a crystal that really has none."], "caution": "Some of these results are doubtful; see the notes after them.", "structure": {"cell": {"a": 5.425, "b": 5.728, "c": 9.529, "beta": 125.43}, "sites": [["Bi", "4e", 0.2285, 0.0614, 0.7371], ["Ni", "2a", 0, 0, 0], ["Rh", "2d", 0.5, 0, 0.5], ["O", "4e", 0.1475, 0.1815, 0.4671], ["O", "4e", 0.246, 0.7121, 0.4398], ["O", "4e", 0.3593, 0.039, 0.2539]], "relaxed_in": "r²SCAN+U (U = 2.4 eV on Ni)", "starting_structure": "a calculated one from the Alexandria database"}, "values": {"sites": {"Bi": {"Vzz_1e21_V_per_m2": -9.55, "asymmetry": 0.4, "Vzz_axis": "at 40° to its shortest bond (to O)", "isotope": "209Bi", "quadrupole_coupling_size_MHz": 97.5, "highest_NQR_line_MHz": 16.0}, "Ni": {"Vzz_1e21_V_per_m2": -1.54, "asymmetry": 0.88, "isotope": "61Ni", "quadrupole_coupling_size_MHz": 6.05, "highest_NQR_line_MHz": 3.39}, "Rh": {"Vzz_1e21_V_per_m2": -2.42, "asymmetry": 0.75}, "O1": {"Vzz_1e21_V_per_m2": 5.8, "asymmetry": 0.43, "isotope": "17O", "quadrupole_coupling_size_MHz": 3.59, "highest_NQR_line_MHz": 1.04}, "O2": {"Vzz_1e21_V_per_m2": 5.89, "asymmetry": 0.21, "isotope": "17O", "quadrupole_coupling_size_MHz": 3.65, "highest_NQR_line_MHz": 1.08}, "O3": {"Vzz_1e21_V_per_m2": 5.29, "asymmetry": 0.99, "isotope": "17O", "quadrupole_coupling_size_MHz": 3.27, "highest_NQR_line_MHz": 0.867}}}, "ground_state": {"method": "r²SCAN+U", "program": "our DFT code", "energy_above_hull_meV_per_atom": 45, "magnetic_order": "ferrimagnetic"}, "notes_on_the_results": {"notes": ["By Löwdin's projections, Bi's p orbital along the axis of Vzz holds 0.55 electrons, and the two across it 0.54 each on average. These counts move charge from anions to cations, so they compare only between sites with like neighbours, and to about 0.03 electron. In our tests an imbalance of under 0.2 electron followed the gradient poorly.", "At Ni, Rh, O1, O2 and O3, a coarser mesh of k-points may change the gradient by up to a quarter, or by 0.04 × 10²¹ V/m² where it is small.", "Where the asymmetry is near 1, Vzz's sign and axis say little.", "The remaining notes are on the crystal's structure and ground state.", "The electrons with a U may settle in several states, and this is the lowest that a search found in this cell.", "The crystal comes out as a metal with its U, which suits insulators: a U favours moments, and an order of charges or orbitals that would open a gap can be missed."]}, "run_times": {"this_property": ["Our DFT code, r²SCAN+U single point with electric field gradients, 2 runs (20 atoms, spin-polarised, 800 eV cutoff): 3.4 min (378 k-points) and 23 min (768 k-points) on 16 vCPUs (Intel Xeon).", "Our DFT code, r²SCAN+U single point (20 atoms, 400 k-points, spin-polarised): 62 s on 16 vCPUs (AMD EPYC).", "Together these used 7.3 vCPU-hours."]}}